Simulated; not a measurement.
{"formula": "Ti2Zn3", "space_group": "I4/mmm", "property": "plasma frequency and Fermi velocity", "method": {"name": "r²SCAN", "program": "The DFT code and BoltzTraP2 26.3.1", "known_error": "In our tests on 28 metals, its plasma frequencies missed the measured ones by 13% in the median and were mostly too high, most of all in the magnets Fe and FeSn, at 1.7 and 2.6 times the measured."}, "notes": ["BoltzTraP2 interpolated the bands from 364 irreducible k-points. The sums over the Fermi surface are at 300 K, without spin–orbit coupling. The plasma frequency is Drude's, unscreened. All electrons are taken to have one mean free path λ, which isn't calculated. Correlations that make electrons heavier are left out.", "These are the figures of the magnetic order that is given, and can change much with that order.", "The remaining notes are on the crystal's structure and ground state.", "r²SCAN can give a metal moments that are too large, or that the real one lacks, and can choose the wrong order."], "structure": {"cell": {"a": 2.821, "c": 18.893}, "sites": [["Ti", "4e", 0, 0, 0.3977], ["Zn", "2a", 0, 0, 0], ["Zn", "4e", 0, 0, 0.2045]], "relaxed_in": "r²SCAN", "starting_structure": "a calculated one from the Alexandria database"}, "values": {"plasma_frequency_eV": 4.58, "rms_fermi_velocity_1e5_m_per_s": 5.78, "resistivity_times_mean_free_path_1e-16_ohm_m2": 14.1, "lowest_plasma_frequency_eV": 2.86, "highest_plasma_frequency_eV": 5.23, "resistivity_times_mean_free_path_along_best_axis_1e-16_ohm_m2": 11.1, "resistivity_times_mean_free_path_along_worst_axis_1e-16_ohm_m2": 31.5}, "ground_state": {"method": "r²SCAN", "program": "dft", "energy_above_hull_meV_per_atom": 34, "magnetic_order": "antiferromagnetic"}, "notes_on_the_results": {"notes": ["The plasma frequency is 5.23 eV in the ab plane and 2.86 along c, with a root mean square of 4.58. On their own k-mesh, these sums have 0.36 states per eV and atom at the Fermi level.", "The resistivity times λ is 11.1 × 10⁻¹⁶ Ω m² in the ab plane and 31.5 along c, with a harmonic mean of 14.1."]}, "run_times": {"this_property": ["r²SCAN single point with band energies, 5 runs (10 atoms, 800 k-points, spin-polarised): from 15 s (bands at 70 k-points) to 32 s (bands at 320 k-points) on 16 vCPUs (AMD EPYC), summing to 1.9 min.", "BoltzTraP2, band interpolation and Boltzmann transport, 3 runs (10 atoms, 16 bands): from 10 s (364 irreducible k-points) to 13 s (161 irreducible k-points) on 4 vCPUs (AMD EPYC), summing to 35 s.", "Together these used 33 vCPU-minutes."]}}